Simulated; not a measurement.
{"fragment": "SiCl3I", "formula": "SiCl3I", "face": "CoSi₂(110)", "about": "Part of a network of reactions for the thermal atomic layer deposition of CoSi2 on itself. The slab was cut from the crystal at rev-vdW-DF2's lattice (a = 5.349 Å), and is 7.6 Å thick, with its lowest 60% of atoms held and Co and Si outermost. In rev-vdW-DF2 its surface energy is 16% above that of the lowest face that was tried, (111), at chemical potentials midway between those of the film's equilibria with its two neighbouring solids. In rev-vdW-DF2's tests of this slab with Cl, CO and an adatom, a finer k-mesh than the energies' moved an energy of adsorption by up to 0.03 eV (1.8%), a wider cell (where the site was the same) by 0.02 eV (1.3%), and more held layers by 0.03 eV (1.8%), where the percentages are of those energies' mean size.", "method": "Plane-wave PAW DFT. rev-vdW-DF2 made the structures and vibrations, from starts that learned potentials proposed, and r²SCAN+rVV10, optB88-vdW and RPBE are single points on those structures. optB88-vdW is close kin to rev-vdW-DF2, so their agreement shows little, and RPBE has no dispersion, so it binds large fragments too weakly. A star marks what is adsorbed. Each fragment is alone in its cell on a clean face, where a film that grows is crowded and rough. Energies are electronic, with no zero-point energy unless they say so. The slab is Co30Si60, with its lowest 54 atoms held, in a cell of 1.21 nm² by 27.5 Å, with a dipole correction. Its k-mesh is 2×2 shifted for structures and 3×3 shifted for energies, which are extrapolated from a Gaussian smearing of 0.2 eV. Each energy had a search for lower electronic states. rev-vdW-DF2's also tested for a magnet, and the other methods have spin only where it found one. Free molecules and solids were relaxed in rev-vdW-DF2 too, in cells and meshes of their own, and each method has one cutoff for them and the slab. Atoms count as bonded within 1.22 times the sum of their covalent radii plus 0.1 Å, and hollows of different stacking aren't told apart. Wavenumbers are with the slab held still, so by the reduced mass the stretch of a bond to one of its atoms is too low, by up to about half where that atom is much the lighter.", "search": "The learned potential PET-MAD relaxed 112 starts, which were made by bringing the free molecule down onto the face, so a form that lies behind a barrier isn't among them. It then tried 96 changes to the lowest. Another learned potential relaxed 144 more starts. DFT relaxed 5 of the proposed structures.", "known_errors": ["Against 9 binding energies of H, O and small molecules on Ru, Rh and Ir, derived from measurements, the mean absolute error was 0.33 eV (29% of the mean size) in rev-vdW-DF2, 0.49 (43%) in r²SCAN+rVV10, 0.33 (29%) in optB88-vdW and 0.29 (25%) in RPBE. In rev-vdW-DF2, all of them were too strong. RPBE's error is mostly that of NH₃ and two alkanes, which it binds too weakly or not at all. In rev-vdW-DF2, 7 differences between them of over 0.2 eV (0.61 on average) were 25% off, and 100% had the right sign. So rev-vdW-DF2 missed our pass mark (0.2 eV and 25%, with differences under 50% off and 85% right in sign). Trends between faces are barely tested. No measured case had a halogen, a precursor or a large ligand, or was on Mo or a compound.", "A random 75 early fragments were searched again, about three times as hard and from another seed. In rev-vdW-DF2 that found a state over 0.1 eV lower (3% of a mean formation energy) in 6 of them, by at most 0.8 eV. The larger ones among them had had about 50 to 65 starts on PET-MAD, where later ones have 112."], "adsorption_energy_eV": {"reaction": "SiCl3I(g) → SiCl3I*", "rev-vdW-DF2": -0.71, "r²SCAN+rVV10": -0.81, "optB88-vdW": -0.79, "RPBE": 0.14, "range": "0.95 eV, 155% of their mean size (0.10 eV without RPBE)", "signs": "differ, but only by RPBE's"}, "formation_energy_eV": {"reaction": "3 HCl(g) + SiH4(g) + HI(g) → SiCl3I* + 4 H2(g)", "rev-vdW-DF2": -3.71, "r²SCAN+rVV10": -3.95, "optB88-vdW": -3.88, "RPBE": -2.47, "range": "1.48 eV, 42% of their mean size (0.24 eV without RPBE)", "signs": "agree"}, "desorption": {"about": "Whole, by detailed balance with an ideal gas, assuming that every collision sticks with no barrier, on 15 sites a nm². It may react sooner. The adsorbate's atoms vibrate harmonically on a rigid slab, with imaginary modes and those under 50 cm⁻¹ raised to that, which understates the entropy of what is loosely bound.", "°C": [200, 300, 400], "rev-vdW-DF2_zero_point_change_on_adsorbing_eV": 0.01, "free_energy_of_adsorption_at_10_Pa_eV": {"rev-vdW-DF2": [0.58, 0.83, 1.08], "r²SCAN+rVV10": [0.47, 0.73, 0.98], "optB88-vdW": [0.5, 0.75, 1.0]}, "log10_rate_constant_per_s": {"rev-vdW-DF2": [9.8, 10.9, 11.7], "r²SCAN+rVV10": [8.8, 10.1, 10.9], "optB88-vdW": [9.0, 10.2, 11.1], "range": [1.0, 0.8, 0.8]}, "unbound_at_this_structure_or_too_weakly_bound_for_a_rate_in": ["RPBE"]}, "in_rev-vdW-DF2": {"bonded": "I to 1 Co", "bonds_to_the_slab_Å": {"I5–Co(s)": [2.68]}, "own_bonds_Å": {"Cl1–Si2": 2.04, "Si2–Cl3": 2.04, "Si2–Cl4": 2.04, "Si2–I5": 2.49}, "bader_charge_e": 0.04, "bader_charges_e": {"Cl1": -0.71, "Si2": 2.5, "Cl3": -0.72, "Cl4": -0.72, "I5": -0.3}, "work_function_eV": {"clean": 5.09, "with_it": 4.64}, "d_band_centre_of_the_bonded_atoms_when_clean_eV": -1.17, "largest_move_of_a_slab_atom_Å": 0.14, "wavenumbers_cm-1": "4i 23 26 35 40 64 106 113 145 176 179 294 471 572 581", "poses_and_their_eV_above_it_on_the_structures_mesh": [["I to 1 Co", 0.0], ["no bond to the slab", 0.18]], "structure_Å": "Cl1 0.00 0.00 5.98; Si2 0.32 0.14 3.96; Cl3 0.43 2.10 3.41; Cl4 2.06 -0.80 3.47; I5 -1.58 -0.96 2.79; Co(s) -1.24 -0.79 0.14"}, "run_times": ["a search for a fragment's poses with the learned potential PET-MAD (95 atoms): 922 s on 16 vCPUs (Intel Xeon).", "relaxations with a learned potential, and not DFT (95 atoms): 23 s on one shared H100.", "rev-vdW-DF2 relaxation of a slab, 6 runs (90 to 95 atoms): 25 to 385 s each on 16 vCPUs (AMD EPYC, Intel Xeon).", "rev-vdW-DF2 single point on a slab, with a search for lower electronic states, 3 runs (90 to 95 atoms): 54 to 810 s each on 16 vCPUs (Intel Xeon).", "r²SCAN+rVV10 single point on a slab, with a search for lower electronic states, 2 runs (90 to 95 atoms): 262 to 488 s each on 16 vCPUs (Intel Xeon).", "optB88-vdW single point on a slab, with a search for lower electronic states, 2 runs (90 to 95 atoms): 59 to 86 s each on 16 vCPUs (AMD EPYC, Intel Xeon).", "RPBE single point on a slab, with a search for lower electronic states, 2 runs (90 to 95 atoms): 61 to 65 s each on 16 vCPUs (AMD EPYC).", "rev-vdW-DF2 force constants of an adsorbate by finite differences in the DFT code (95 atoms): 498 s on 16 vCPUs (AMD EPYC)."]}